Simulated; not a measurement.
{"formula": "Y2Ti2O7", "space_group": "Fd-3m", "property": "the optical frequencies, with the atoms that move in each", "method": {"name": "lattice dynamics at Γ, starting from the crystal as relaxed in r²SCAN", "program": "our DFT code", "run_in": "r²SCAN", "as_run": ["Our DFT code calculated the vibrations at Γ by perturbation theory in r²SCAN, for the relaxed crystal."], "in_general": "The harmonic frequencies at the zone centre of the primitive cell are calculated in the ground state's own method and magnetic order, for a metal or an insulator. They leave out the longitudinal shift, anharmonicity and the rest of the zone, so they can't show that a crystal is stable. Against 15 or more crystals' measurements, r²SCAN's and HSE06's highest frequency was typically 2 or 3% off, more if soft. Our DFT code gives the force constants, or VASP the forces on displaced atoms, from which our own scripts take them. The scripts impose the crystal's symmetry and the acoustic sum rule, and find the modes."}, "notes": ["Our DFT code calculated the vibrations at Γ by perturbation theory in r²SCAN, for the relaxed crystal."], "values": {"lowest_optical_vibration_at_Γ_in_cm⁻¹": 34, "highest_vibration_at_Γ_without_the_longitudinal_shift_in_cm⁻¹": 785}, "structure": {"origin_choice": 2, "cell": {"a": 10.095}, "sites": [["Y", "16c", 0, 0, 0], ["Ti", "16d", 0.5, 0.5, 0.5], ["O", "8a", 0.125, 0.125, 0.125], ["O", "48f", 0.4204, 0.125, 0.125]], "relaxed_in": "r²SCAN", "starting_structure": "a measured one from the Crystallography Open Database"}, "notes_on_the_results": {"notes": ["Optical vibrations at Γ in cm⁻¹, each with the element that has the largest share of its kinetic energy: 34 (×3, 64% Y), 60 (×3, 64% Ti), 62 (×3, 79% Ti), 95 (×2, 93% Y), 128 (×3, 59% Y), 184 (×2, 79% O), 187 (×3, 56% O), 250 (×3, 78% O), 264 (×3, 100% O), 296 (×3, 100% O), 297 (49% O), 307 (×3, 100% O), 326 (×2, 100% O), 367 (×3, 59% Ti), 398 (48% Ti), 419 (43% Ti), 445 (×3, 100% O), 445 (×3, 86% O), 485 (×2, 73% Ti), 509 (100% O), 544 (×3, 69% O), 546 (×3, 100% O), 572 (×3, 100% O), 584 (×3, 100% O), 785 (×3, 100% O). In a polar crystal these are the transverse frequencies.", "Each element's frequency in cm⁻¹, if one of its atoms moved in every primitive cell, all in step, with the other atoms held, as a root mean square over sites and directions: Y 186, Ti 295 and O 446. The root mean square of all the frequencies at Γ, with the three acoustic ones as zero, is 385 cm⁻¹."]}, "run_times": {"this_calculation": ["Our DFT code, r²SCAN DFPT Γ-point phonons with their ground state (22 atoms, 4×4×4 k-mesh): 4.5 min on 16 vCPUs (AMD EPYC)."]}}